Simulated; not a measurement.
{"formula": "Co2Pt", "space_group": "I4/mmm", "property": "magnetic ground state among collinear orders", "method": {"name": "r²SCAN", "program": "dft", "known_error": "On metals of V to Ni other than oxides and halides in our tests, it told rightly whether a magnet has a net moment or is an antiferromagnet in 82 of 96, made strong magnets' net moments 14% too large on average, and gave moments to 13 of 22 that have no magnetic order. Its competing phases and elements may have used any of our builds. Put on one zero, their energies agreed within 0.13 meV per atom in nine of ten, but about one magnetic run in fifty ended in another state."}, "notes": ["The moments are spins alone, and a site's is that within a sphere whose radius is about 0.4 of its atom's shortest bond.", "The values with spin–orbit coupling rest on a further run, with no atom moved and the spins started along c. All the others leave it out.", "Moments that are too large can reverse the polarisation's sign, as they do in iron.", "r²SCAN puts the magnetic metals Cr, Fe and Co too low in energy beside many of their compounds, so one that has been made can seem unstable, most of all where that element is among its competing phases.", "In our tests r²SCAN made most magnetic metals' net moments too large, a few by over half. A weak moment can be several times too large, and even a large one may not be real."], "caution": "Some of these results are doubtful; see the notes after them.", "values": {"magnetic_order": "ferromagnetic", "kind_of_order_is_decided_in_this_method": true, "net_moment_μB_per_formula_unit": 4.2, "magnetisation_T": 1.31, "site_moments_μB": {"Co": 2.06, "Pt": 0.33}, "spin_polarisation_at_fermi_level_percent": -63, "with_spin_orbit": {"sizes_of_spin_moments_μB": {"Co": 2.05, "Pt": 0.32}, "net_spin_moment_μB_per_formula_unit": 4.17}, "without_it_on_the_same_k_points": {"sizes_of_spin_moments_μB": {"Co": 2.06, "Pt": 0.33}, "net_spin_moment_μB_per_formula_unit": 4.18}, "list_of_orders": [{"order": "parallel spins", "energy_meV_per_magnetic_atom": 0}, {"order": "spins opposed in none of the Co–Co pairs at 2.43 Å, none at 2.66 Å and all at 3.73 Å", "energy_meV_per_magnetic_atom": 34}, {"order": "spins opposed in 1/4 of the Co–Co pairs at 2.43 Å, half at 2.66 Å and none at 3.73 Å", "energy_meV_per_magnetic_atom": 168}, {"order": "spins opposed in half of the Co–Co pairs at 2.43 Å, half at 2.66 Å and none at 3.73 Å", "energy_meV_per_magnetic_atom": 274}, {"order": "spins opposed in all of the Co–Co pairs at 2.43 Å, none at 2.66 Å and none at 3.73 Å", "energy_meV_per_magnetic_atom": 336}]}, "structure": {"cell": {"a": 2.654, "c": 10.601}, "sites": [["Co", "4e", 0, 0, 0.3232], ["Pt", "2a", 0, 0, 0]], "relaxed_in": "r²SCAN", "starting_structure": "a calculated one from the Alexandria database"}, "ground_state": {"method": "r²SCAN", "program": "dft", "energy_above_hull_meV_per_atom": 69}, "notes_on_the_results": {"notes": ["By their coarse meshes of k-points, the list's energies can be several meV off.", "The polarisation is averaged over about 0.1 eV, and is negative since it favours the minority spin.", "Another structure of this formula, one from Alexandria in space group Pnma, lies 29 meV per atom below the crystal.", "This is the lowest state found from 12 collinear starts. The list's distances and energies, per Co, are from rougher runs with fewer k-points, on the structure relaxed from parallel spins. With the two compared states relaxed and with the full k-points, the best other state lies 32 meV per Co higher. The list leaves out further states, from +285 up."]}}